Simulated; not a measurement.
{"formula": "Ni3Si0.75Ga0.25", "space_group": "Pm-3m", "property": "random alloy", "of": {"alloy": "Ni3Si1-xGax", "x": 0.25}, "method": {"name": "r²SCAN on a special quasirandom cell of 64 atoms, at 0 K and without the entropy of mixing", "program": "The DFT code, and icet 4.0 for the arrangement", "known_error": "We have no test on such alloys, and in our tests on eight alloys of two metals, the mixing energy missed the measured or fitted one by 17 meV per atom on average, and by 48 in Cu–Au."}, "notes": ["Those differ slightly, which adds to the error of any difference between the runs, and can by itself fail a check.", "In our tests on metals, r²SCAN made strong magnets' moments 14% too large on average, and gave moments to many that have no magnetic order, which can also shift a mixing energy.", "The cell holds only 4 Ga atoms, so it is a rough stand-in for a random alloy.", "The distances are means over each shared site's 12 nearest atoms."], "caution": "Some of these results are doubtful; see the notes after them.", "structure": {"cell": {"a": 3.483}, "sites": [["Ni", "3c", 0, 0.5, 0.5], [{"Si": 0.75, "Ga": 0.25}, "1a", 0, 0, 0]], "relaxed_in": "r²SCAN", "starting_structure": "one between the relaxed Ni3Si and Ni3Ga, both begun in the structure of Ni3Si, which is a calculated one from the Materials Project"}, "values": {"mixing_energy_meV_per_atom": -0.1, "interaction_parameter_eV_per_shared_site": -0.002, "formation_energy_eV_per_atom": -0.397, "net_spin_moment_μB_per_atom": 0.1, "mean_sizes_of_spin_moments_in_atomic_spheres_μB": {"Ni": 0.16}, "density_g_per_cm3": 8.43, "volume_Å3_per_atom": 10.56, "volume_above_vegards_law_percent": 0.0, "mean_nearest_neighbour_distances_Å": {"Ni–Si": 2.45, "Ni–Ga": 2.49}}, "ground_state": {"method": "r²SCAN", "program": "dft", "energy_above_hull_meV_per_atom": 0}, "notes_on_the_results": {"notes": ["The mixing energy takes the end members on the cell's own k-points, and would be −0.2 meV per atom with them on their usual meshes. In our tests on small cells of metals, the k-points left errors of up to 4 meV per atom in the mixing energy.", "The cell's spins were started in the ferromagnetic order that was found for Ni3Ga. No other start was tried, so a lower state may exist, and a real alloy's spins may be disordered. The mixing energy is taken from each end member's own lowest state, which for Ni3Si has no moments.", "The structure is the supercell's average, in Ni3Si's symmetry, and the atoms lie up to 0.05 Å from its sites. A learned potential took the relaxation's first steps, and DFT finished it.", "The formation energy is relative to ferromagnetic fcc Ni, diamond Si and α-Ga.", "Another structure of this formula, one from Alexandria in space group P4/mmm, lies 1 meV per atom below the crystal, which counts as a tie, and has nearly the same volume."]}, "run_times": {"this_property": ["r²SCAN single point, 15 runs: from 2 s (4 atoms, 256 k-points, spin-polarised) to 23 s (8 atoms, 432 k-points, spin-polarised, light settings) on 4 vCPUs, summing to 2.1 min.", "r²SCAN single point, 2 runs (spin-polarised): 10 s (16 atoms, 256 k-points, light settings) and 9.6 min (64 atoms, 5×5×5 k-mesh) on 16 vCPUs (AMD EPYC).", "r²SCAN relaxation, 4 runs (4 atoms): from 9 s (5,324 k-points, 5 steps) to 14 s (4,394 k-points, 6 steps) on 4 vCPUs, summing to 44 s.", "r²SCAN relaxation, 3 runs (spin-polarised, 4 steps): from 9 s (4 atoms, 4,394 k-points) to 11 min (64 atoms, 4×4×4 k-mesh) on 16 vCPUs (AMD EPYC), summing to 20 min.", "r²SCAN single point with band energies, 2 runs (4 atoms): 6 s (11×11×11 k-mesh, bands at 190 k-points) and 17 s (4,394 k-points, bands at 176 k-points, spin-polarised) on 4 vCPUs (AMD EPYC).", "The learned potential PET-OMat, first guess at the structure, which DFT may not use (4 atoms): 7 s on 4 vCPUs (AMD EPYC).", "r²SCAN single point (4 atoms, 686 k-points, spin-polarised, light settings): 10 s on 4 vCPUs (AMD EPYC).", "The learned potential PET-OMat, relaxations of the shaken end members, with the choice of their supercell (64 atoms): 16 s on 4 vCPUs (Intel Xeon).", "icet and the learned potential PET-OMat, search for a special quasirandom structure, and its relaxation to start DFT from (64 atoms): 15 s on 4 vCPUs (Intel Xeon).", "Together these used 8.3 vCPU-hours.", "Its runs, timed or not, include those on its pure end members."]}}